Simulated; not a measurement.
{"formula": "LaPN2", "space_group": "C2/c", "property": "spin–orbit splittings at the band edges", "method": {"name": "r²SCAN with spin–orbit coupling", "program": "dft", "known_error": "In our tests on 11 semiconductors with no atom heavier than tellurium, r²SCAN's split-off energies were typically 5% under the measured ones (in Carrier and Wei, arXiv:cond-mat/0403409), while its gaps are usually too narrow, and its spin splittings have had only one test against measurement (Sakano et al., arXiv:1205.3005)."}, "notes": ["The bands, and so the gap, were made self-consistent with spin–orbit coupling, with no atom moved.", "The crystal has an inversion, which with time reversal keeps every level twofold, so no band's spins are split.", "Coordinates of k are in the reciprocal axes of the conventional cell."], "values": {"r²SCAN_gap_without_the_coupling_eV": 1.08, "r²SCAN_gap_with_the_coupling_eV": 1.08, "valence_top_at": "near k = (0, 0.71, 0)", "conduction_bottom_at": "near k = (0.21, 0, −0.48)", "valence_spin_splitting_meV": 0, "valence_spin_splitting_coefficient_α_eV_Å": 0, "conduction_spin_splitting_meV": 0, "conduction_spin_splitting_coefficient_α_eV_Å": 0}, "structure": {"cell": {"a": 7.014, "b": 6.366, "c": 6.986, "beta": 116.06}, "sites": [["La", "4e", 0, 0.1502, 0.25], ["P", "4e", 0, 0.656, 0.25], ["N", "8f", 0.1208, 0.2094, 0.6435]], "relaxed_in": "r²SCAN", "starting_structure": "a calculated one from the Open Quantum Materials Database"}, "ground_state": {"method": "r²SCAN", "program": "dft", "energy_above_hull_meV_per_atom": 203, "magnetic_order": "none"}, "notes_on_the_results": {"notes": ["Without the coupling, neither edge is a threefold level that lies clear of the other bands, so no split-off energy is given.", "The remaining notes are on the crystal's structure and ground state.", "At its size, the gap in r²SCAN is typically 20 to 40% too narrow, by our tests, and can be under half the real one."]}, "run_times": {"this_property": ["r²SCAN+SOC single point with band energies (8 atoms, 75 k-points, with a search for the band edges over many further k-points): 8 s on 16 vCPUs (AMD EPYC)."]}}